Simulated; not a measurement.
{"material": "amorphous Zn₆₅Sn₂₂Al₁₃ oxide", "family": "amorphous oxide semiconductors", "design": {"base": "Zn", "second": "Al", "second_percent": 13, "third": "Sn", "third_percent": 22, "fourth": null, "fourth_percent": 0}, "nominal_atomic_percent": {"Al": 5.69, "O": 56.24, "Sn": 9.63, "Zn": 28.45}, "method": "The learned potential PET-MAD-S 1.6 cooled 6 melts of about 103 atoms (starting temperature 2900 to 3900 K) at 64 to 86 K/ps, with its pressure corrected to DFT's, to 45% of their starting temperature, and then to 300 K in a few ps. r²SCAN+rVV10 then relaxed each glass's atoms and volume at 0 K. Springs kept the hot anions from pairing. So fast a quench leaves more disorder than a real glass has, and the composition may really crystallise or unmix. VASP then calculated the cells in r²SCAN+rVV10 at one k-point, without spin. A cell counts as relaxed if no force is over 0.15 eV/Å. A learned potential proposes how the ions follow a strain or a field, and directions in which it slides are pinned. That can leave one cell's modulus a fifth too high. The moduli are Voigt's averages, an upper bound. Neighbours are counted within 1.32 times the cation's usual distance to its three nearest anions, and their means are over the cations. The mean bond length averages each kind of bond's median. The formation energy is from the elements' crystals and molecules, whose runs had their own cutoff and k-meshes, with no correction. The electrons' responses are plain r²SCAN's. ε∞ is from our DFT code, by perturbation theory on a 3×3×3 mesh, with the cells as VASP had relaxed them. The ions' part of κ is VASP's, with Born charges from a finite field at one k-point. The spectrum is VASP's, of independent electrons on a 3×3×3 mesh, with the empty bands raised by HSE06's shift. Tauc's line is fitted where α is 30,000 to 200,000 per cm, and no gap is given where it ends well below the cells' lowest transitions. The index is at 633 nm, from our DFT code's ε∞, with that spectrum's dispersion.", "check_against_measurements": {"summary": "Against measurements on dense films and bulk glasses of oxides and oxynitrides, this method's mean error, and its root-mean-square error in a change, were: density 1% low and 5% (45 cases); Young's modulus 18% low and 21% (29 cases); index 1% high and 3% (34 cases); dielectric constant κ 3% low and 37% (76 cases); Tauc gap 13% low and 23% (31 cases, and 1 with no value). Over amorphous materials of all sorts, they were 1% high and 2% for 50 bond lengths, and 1% high and 13% for 53 coordination numbers. No formation energy or thermal conductivity was compared. Those cases had ε∞ from VASP's finite field at one k-point, so the index and κ with our DFT code's ε∞ haven't been compared with measurements.", "properties": {"density": {"bar": "met", "least_change_taken_as_resolved": "12%"}, "Young's modulus": {"bar": "missed, with an error in a change of 21% (23% among films), against a bar of 11% and 64% for predicting no change", "least_change_taken_as_resolved": "26%"}, "refractive index": {"bar": "missed, with an error in a change of 4.1% among films, against a bar of 3.5% and 19% for predicting no change", "least_change_taken_as_resolved": "7%"}, "dielectric constant κ": {"bar": "missed, with an error in a change of 37% (45% among films), against a bar of 15% and 90% for predicting no change", "least_change_taken_as_resolved": "57%"}, "mean bond length": {"bar": "missed, with an error in a change of 2.7% among films, against a bar of 2% and 22% for predicting no change", "least_change_taken_as_resolved": "4%"}, "mean coordination number": {"bar": "missed, with an error in a change of 13% (15% among films), against a bar of 10% and 69% for predicting no change", "least_change_taken_as_resolved": "17%"}}}, "density_g_per_cm3": {"mean": 5.61, "standard_error": 0.057, "cells": 6}, "youngs_modulus_gpa": {"mean": 106.204, "standard_error": 3.997, "cells": 6}, "refractive_index": {"mean": 2.039, "standard_error": 0.014, "cells": 4}, "static_dielectric_constant": {"mean": 13.675, "standard_error": 0.422, "cells": 4}, "mean_coordination": {"mean": 4.678, "standard_error": 0.027, "cells": 6}, "mean_bond_length_angstrom": {"mean": 1.992, "standard_error": 0.003, "cells": 6}, "formation_energy_ev_per_atom": {"mean": -1.851, "standard_error": 0.003, "cells": 6}, "reuss_lower_bound_on_youngs_modulus_gpa": 97.568, "neighbours": {"Al": {"O": {"number": 4.556, "median_distance_angstrom": 1.795}}, "O": {"Al": {"number": 0.473, "median_distance_angstrom": 1.795}, "Sn": {"number": 0.965, "median_distance_angstrom": 2.063}, "Zn": {"number": 2.202, "median_distance_angstrom": 2.003}}, "Sn": {"O": {"number": 5.678, "median_distance_angstrom": 2.063}}, "Zn": {"O": {"number": 4.366, "median_distance_angstrom": 2.003}}}, "notes_on_the_results": {"remarks": ["HSE06's highest filled and lowest empty levels at Γ, which may be a defect's, lie 2.44, 2.54, 2.66, 2.55 eV apart in the cells. It puts the six levels on each side of the gap 1.23 eV further apart, on average, than r²SCAN does.", "No Tauc gap is given, since the fitted line ends below the cells' lowest transitions.", "The cells' own indices are 2.075, 2.012, 2.048, 2.022, and those cells' mean density is 5.578 g/cm³."]}, "run_times": ["r²SCAN response to a field in our DFT code, 4 runs (98 to 103 atoms): 26 to 33 s each on one H100."]}